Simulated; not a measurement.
{"fragment": "Al(N(CH3)2)(Me-amd)", "formula": "AlC6H15N3", "abbreviations": {"Me-amd": "N,N'-dimethylacetamidinate, C4H9N2"}, "face": "NiAl(100)", "about": "Part of a network of reactions for the thermal atomic layer deposition of NiAl on itself. The slab was cut from the crystal at rev-vdW-DF2's lattice (a = 2.881 Å), and is 8.6 Å thick, with its lowest 57% of atoms held and Al outermost. In rev-vdW-DF2 its surface energy is 26% above that of the lowest face that was tried, (110), at chemical potentials midway between those of the film's equilibria with its two neighbouring solids. In rev-vdW-DF2's tests of this slab with Cl, CO and an adatom, a finer k-mesh than the energies' moved an energy of adsorption by up to 0.02 eV (1.4%), a wider cell (where the site was the same) by 0.007 eV (0.4%), and more held layers by 0.03 eV (1.9%), where the percentages are of those energies' mean size.", "method": "Plane-wave PAW DFT. rev-vdW-DF2 made the structures and vibrations, from starts that learned potentials proposed, and r²SCAN+rVV10, optB88-vdW and RPBE are single points on those structures. optB88-vdW is close kin to rev-vdW-DF2, so their agreement shows little, and RPBE has no dispersion, so it binds large fragments too weakly. A star marks what is adsorbed. Each fragment is alone in its cell on a clean face, where a film that grows is crowded and rough. Energies are electronic, with no zero-point energy unless they say so. The slab is Al72Ni54, with its lowest 72 atoms held, in a cell of 1.49 nm² by 27.5 Å, with a dipole correction. Its k-mesh is 2×2 shifted for structures and 3×3 shifted for energies, which are extrapolated from a Gaussian smearing of 0.2 eV. Each energy had a search for lower electronic states. rev-vdW-DF2's also tested for a magnet, and the other methods have spin only where it found one. Free molecules and solids were relaxed in rev-vdW-DF2 too, in cells and meshes of their own, and each method has one cutoff for them and the slab. Atoms count as bonded within 1.22 times the sum of their covalent radii plus 0.1 Å, and hollows of different stacking aren't told apart. Wavenumbers are with the slab held still, so by the reduced mass the stretch of a bond to one of its atoms is too low, by up to about half where that atom is much the lighter.", "search": "The learned potential PET-MAD relaxed 112 starts, which were made by docking it at random sites. It then tried 96 changes to the lowest. Another learned potential relaxed 144 more starts. DFT relaxed 4 of the proposed structures.", "known_errors": ["Against 9 binding energies of H, O and small molecules on Ru, Rh and Ir, derived from measurements, the mean absolute error was 0.33 eV (29% of the mean size) in rev-vdW-DF2, 0.49 (43%) in r²SCAN+rVV10, 0.33 (29%) in optB88-vdW and 0.29 (25%) in RPBE. In rev-vdW-DF2, all of them were too strong. RPBE's error is mostly that of NH₃ and two alkanes, which it binds too weakly or not at all. In rev-vdW-DF2, 7 differences between them of over 0.2 eV (0.61 on average) were 25% off, and 100% had the right sign. So rev-vdW-DF2 missed our pass mark (0.2 eV and 25%, with differences under 50% off and 85% right in sign). Trends between faces are barely tested. No measured case had a halogen, a precursor or a large ligand, or was on Mo or a compound.", "In all 26 whole reactions that were checked against tabulated enthalpies (of metal halides, carbonyls and RuO₄), all four methods put the way from the gaseous precursor to the film too far uphill, by a mean 1.6 to 1.9 eV a molecule (47% to 57% of the mean size). Their spread doesn't show this error, and how it's shared among the steps is unknown.", "A random 75 early fragments were searched again, about three times as hard and from another seed. In rev-vdW-DF2 that found a state over 0.1 eV lower (3% of a mean formation energy) in 6 of them, by at most 0.8 eV. The larger ones among them had had about 50 to 65 starts on PET-MAD, where later ones have 112."], "first_starts_that_became_something_else_on_PET-MAD": {"Al(CH3CNCH3)(N(CH3)2)(CH3N)*": 4, "Al(N(CH3)2)* + Me-amd*": 3}, "formation_energy_eV": {"reaction": "Al(solid) + 6 CH4(g) + 3 NH3(g) → Al(N(CH3)2)(Me-amd)* + 9 H2(g)", "rev-vdW-DF2": 2.09, "r²SCAN+rVV10": 2.63, "optB88-vdW": 1.74, "RPBE": 5.6, "range": "3.86 eV, 128% of their mean size (0.89 eV without RPBE)", "signs": "agree"}, "in_rev-vdW-DF2": {"bonded": "Al to 4 Al and 1 Ni; N to 1 Al (×2); N to 2 Al; C to 1 Al", "bonds_to_the_slab_Å": {"Al1–Al(s)": [2.45, 2.69, 2.7, 2.93], "Al1–Ni(s)": [2.71], "N6–Al(s)": [2.06], "N15–Al(s)": [2.0, 2.06], "C16–Al(s)": [2.17], "N21–Al(s)": [2.04]}, "own_bonds_Å": {"Al1–N6": 1.97, "C2–N6": 1.48, "N6–C7": 1.49, "C11–N15": 1.49, "N15–C16": 1.53, "C16–C17": 1.52, "Al1–N21": 1.95, "C16–N21": 1.51, "N21–C22": 1.48}, "bader_charge_e": "not given, as its basins were doubtful", "work_function_eV": {"clean": 4.24, "with_it": 3.35}, "d_band_centre_of_the_bonded_atoms_when_clean_eV": -1.97, "largest_move_of_a_slab_atom_Å": 0.34, "poses_and_their_eV_above_it_on_the_structures_mesh": [["Al to 4 Al and 1 Ni; N to 1 Al (×2); N to 2 Al; C to 1 Al", 0.0], ["Al to 3 Al; N to 2 Al; C to 1 Al; N to 1 Al", 0.13], ["Al to 3 Al; N to 1 Al (×2); C to 1 Al", 0.21], ["Al to 3 Al; N to 1 Al (×2); C to 1 Al", 0.29]], "structure_Å": "Al1 0.00 0.00 1.62; C2 2.35 1.56 2.85; H3 3.46 1.57 2.84; H4 2.02 1.58 3.90; H5 2.00 2.47 2.34; N6 1.86 0.34 2.17; C7 2.42 -0.82 2.90; H8 2.06 -1.76 2.47; H9 3.52 -0.80 2.85; H10 2.12 -0.78 3.96; C11 -3.42 3.78 2.61; H12 -3.74 3.01 3.33; H13 -2.82 4.54 3.15; H14 -4.33 4.29 2.24; N15 -2.70 3.21 1.45; C16 -1.43 2.42 1.77; C17 -0.80 2.95 3.05; H18 0.09 2.37 3.31; H19 -1.47 2.92 3.93; H20 -0.47 4.00 2.92; N21 -1.69 0.94 1.86; C22 -2.63 0.48 2.91; H23 -3.66 0.83 2.70; H24 -2.33 0.83 3.91; H25 -2.65 -0.62 2.91; Ni(s) 0.12 0.31 -1.07; Al(s) 2.22 0.37 0.14; Al(s) -2.08 0.38 -0.07; Al(s) -0.05 -1.94 0.11; Al(s) -0.14 2.46 0.03; Al(s) -2.12 4.42 -0.04; Al(s) -3.94 2.47 -0.02"}, "run_times": ["a search for a fragment's poses with the learned potential PET-MAD (151 atoms): 2,221 s on 16 vCPUs (AMD EPYC).", "relaxations with a learned potential, and not DFT (151 atoms): 24 s on one shared H100.", "rev-vdW-DF2 relaxation of a slab, 5 runs (126 to 151 atoms): 69 to 473 s each on 16 vCPUs (AMD EPYC, Intel Xeon).", "rev-vdW-DF2 single point on a slab, with a search for lower electronic states, 3 runs (126 to 151 atoms): 41 to 1,923 s each on 16 vCPUs (AMD EPYC, Intel Xeon).", "r²SCAN+rVV10 single point on a slab, with a search for lower electronic states, 2 runs (126 to 151 atoms): 311 to 571 s each on 16 vCPUs (Intel Xeon).", "optB88-vdW single point on a slab, with a search for lower electronic states, 2 runs (126 to 151 atoms): 259 to 312 s each on 16 vCPUs (Intel Xeon).", "RPBE single point on a slab, with a search for lower electronic states, 2 runs (126 to 151 atoms): 82 to 196 s each on 16 vCPUs (AMD EPYC, Intel Xeon).", "rev-vdW-DF2 force constants of an adsorbate by finite differences in the DFT code, 5 runs (151 atoms): 840 to 1,369 s each on 16 vCPUs (AMD EPYC, Intel Xeon)."]}